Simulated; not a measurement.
{"formula": "NbRu2P12", "space_group": "C2/c", "property": "Mössbauer parameters", "of": {"nucleus": "99Ru"}, "method": {"name": "r²SCAN", "program": "dft", "known_error": "In our tests its isomer shifts missed 11 measured ones by 0.06 mm/s on average, of a range of 1.9."}, "notes": ["The parameters are for atoms at rest. Velocities are for the γ ray of 89.4 keV. The coupling is eQVzz, for the excited level's tabulated quadrupole moment Q of +231 mb (Stone, IAEA, INDC(NDS)-0833, 2021).", "The isomer shift is against Ru metal, from the density at the nucleus by a straight line that is fitted to the measured shifts of 11 sites. Four of those are complex ions, which we calculated in salts of our own choice. We haven't compared this nucleus's calculated couplings with measured ones."], "structure": {"cell": {"a": 16.417, "b": 5.853, "c": 10.824, "beta": 115.88}, "sites": [["Nb", "4e", 0, 0.1948, 0.25], ["Ru", "8f", 0.1792, 0.3101, 0.0467], ["P", "8f", 0.0275, 0.4571, 0.9236], ["P", "8f", 0.0619, 0.1459, 0.6651], ["P", "8f", 0.1138, 0.0637, 0.5033], ["P", "8f", 0.152, 0.3209, 0.2455], ["P", "8f", 0.1753, 0.3281, 0.8289], ["P", "8f", 0.2275, 0.3108, 0.5755]], "relaxed_in": "r²SCAN", "starting_structure": "a guess, made by putting other elements into another crystal's structure, and relaxing or resizing it with learned potentials"}, "values": {"sites": {"Ru": {"isomer_shift_mm_per_s": -0.27, "quadrupole_coupling_mm_per_s": 0.48, "Vzz_1e21_V_per_m2": 6.18, "asymmetry": 0.68, "Vzz_axis": "at 47° to its shortest bond (to P)"}}}, "ground_state": {"method": "r²SCAN", "program": "dft", "energy_above_hull_meV_per_atom": 23, "magnetic_order": "none"}, "notes_on_the_results": {"notes": ["By Löwdin's projections, Ru's d orbitals hold 7.46 electrons, and dxy + dx²−y² − (dxz + dyz)/2 − dz² is +0.08, with z along the axis of Vzz. These counts move charge from anions to cations, so they compare only between sites with like neighbours, and to about 0.03 electron. A positive imbalance makes Vzz more positive, but uneven p orbitals, which aren't counted, often outweigh it."]}, "run_times": {"this_property": ["r²SCAN single point with electric field gradients, 2 runs (30 atoms): 13 s (108 k-points) and 24 s (240 k-points) on 16 vCPUs (AMD EPYC).", "r²SCAN single point (30 atoms, 200 k-points): 32 s on 16 vCPUs (AMD EPYC).", "Together these used 18 vCPU-minutes."]}}